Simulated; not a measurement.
{"formula": "MoSeS", "space_group": "P-6m2", "property": "point defect", "of": {"defect": "Mo vacancy", "site": ["Mo", "1d", "1/3", "2/3", 0.5]}, "method": {"name": "HSE06 supercell at one k-point, with the atoms held where r²SCAN+rVV10 left them after a search in PBEsol, and corrected for its size", "program": "VASP 6.6.1, with our DFT code for the band gap and the permittivities, and pydefect 0.10.1 for the correction", "known_error": "This sort of defect wasn't checked systematically, but donors' levels deeper than 0.1 eV were 0.3 eV from measured ones on average, and anion vacancies' 0.5 eV."}, "notes": ["Charges from +2 to −4 were calculated, in a supercell of 54 atoms whose images lie 9.7 Å apart. There, at one mean-value k-point, away from Γ, VASP relaxed 39 defect structures with PBEsol, and then, with r²SCAN+rVV10, the best at each charge that the defect held. A relaxation stops, often at its first step in the second functional, once it is predicted to gain under 4 meV more in the first or 8 meV in the second, and that gain is counted. One that runs out of steps may have up to 50 meV left. The size correction (after Kumagai and Oba) uses a static permittivity of 6.4 to 15.8 by axis. Of two sites it is on the one that is lowest at a charge of −4, by 0.53 eV in PBEsol. Its other charges were started only there, and on another site its levels may differ.", "Each charge's spin was chosen at a k-point that splits degenerate levels, and in PBEsol unless another came close there, so a higher one may be the true one."], "caution": "Some of these results are doubtful; see the notes after them.", "structure": {"cell": {"a": 3.237, "c": 12.766}, "sites": [["Mo", "1a", 0, 0, 0], ["Mo", "1d", "1/3", "2/3", 0.5], ["Se", "2g", 0, 0, 0.3683], ["S", "2h", "1/3", "2/3", 0.1204]], "relaxed_in": "r²SCAN+rVV10", "starting_structure": "a calculated one from the Alexandria database"}, "values": {"host_band_gap_eV": 0.99, "stable_charges": [1, 0, -1], "transition_levels": [{"charges": "+1/0", "above_valence_band_eV": 0.26, "below_conduction_band_eV": 0.73}, {"charges": "0/-1", "above_valence_band_eV": null, "below_conduction_band_eV": null}]}, "ground_state": {"method": "r²SCAN+rVV10", "program": "our DFT code", "energy_above_hull_meV_per_atom": 13, "magnetic_order": "none"}, "notes_on_the_results": {"notes": ["VASP then ran HSE06 on five of the defect's structures and on the perfect cell, with the atoms held. Those are the states that were stable in r²SCAN or might become so, and the hybrid hasn't tested any other charge. The valence-band top is the perfect cell's highest level, moved by r²SCAN's step from its k-point to the true top, and the gap of 1.0 eV is HSE06's by our DFT code.", "A carrier that is widely spread in r²SCAN isn't shown to be localised in the hybrid. In so small a cell its exchange with itself and the size correction then make its level too deep, so that isn't settled.", "A hybrid can put a charge's structures and spins in another order than r²SCAN+rVV10 does, and tends to favour bonds between anions. So any other one that r²SCAN+rVV10 had relaxed was to be repeated too, if by r²SCAN+rVV10's differences of energy it would come within 0.2 eV of being stable in HSE06, or within 0.8 eV where it has more such bonds than r²SCAN+rVV10's choice. That added four runs, at a charge of +2, 0 and −1. For the charge of −1, a state with three unpaired electrons lies 0.04 eV below the first one that HSE06 ran, and takes its place. r²SCAN+rVV10 had put it about as low as its own choice.", "As the Fermi level rises through the gap, the defect's charge goes from +1 to 0, then −1. (+1/0) lies 0.26 eV above the valence-band top and 0.73 eV below the conduction-band bottom. (0/−1) isn't settled, and came out 0.77 eV above the valence-band top and 0.22 eV below the conduction-band bottom.", "Counting from the valence-band top, the study from r²SCAN+rVV10's energies, in the same gap, has (+1/0) at 0.29 eV; (0/−1) at 0.79 eV.", "At a charge of −1, with three unpaired electrons and 71% of the atoms' spin on four Mo and two Se, its 6 nearest Se (at first 2.51 Å away) move by up to 0.1 Å outwards and 0.2 Å inwards. At a charge of 0, with two unpaired electrons and 69% of the atoms' spin on four Mo and one Se, its 6 nearest Se (at first 2.51 Å away) move by up to 0.1 Å outwards and 0.3 Å inwards. At a charge of +1, with one unpaired electron and 72% of the atoms' spin on two Mo, its 6 nearest Se (at first 2.51 Å away) move by up to 0.1 Å outwards and 0.3 Å inwards.", "At a charge of −2 or above, the vacancy's holes can bond the anions around it in many ways. So further starting structures brought those anions together, or moved one towards the empty site. The most promising new structures, if any, were also relaxed in r²SCAN+rVV10, and count where it finds them clearly lower. A still lower one isn't ruled out. Not every starting structure settled in the search for a distortion that traps a hole at a charge of −2, so a lower state at a charge of −1 may have been missed.", "The remaining notes are on the crystal's structure and ground state.", "At its size, the gap in r²SCAN+rVV10 is typically 20 to 40% too narrow, by our tests, and can be under half the real one."]}, "run_times": {"this_property": ["Our DFT code, r²SCAN single point, 2 runs (6 atoms): 5 s (98 k-points) and 7 s (432 k-points) on 4 vCPUs (AMD EPYC).", "Our DFT code, r²SCAN single point with band energies, 3 runs (6 atoms): from 6 s (300 k-points, bands at 13 k-points) to 13 s (300 k-points, bands at 124 k-points) on 4 vCPUs (AMD EPYC), summing to 30 s.", "Our DFT code, HSE06 single point with band energies (6 atoms, 243 k-points, bands at 2 k-points): 40 s on 16 vCPUs (AMD EPYC).", "Our DFT code, HSE06 single point (6 atoms, 243 k-points): 28 s on 16 vCPUs (AMD EPYC).", "Our DFT code, r²SCAN DFPT Γ-point phonons, permittivity and Born charges with their ground state (6 atoms, 300 k-points, further k-points of its own for the field's response): 24 s on 16 vCPUs (AMD EPYC).", "pydefect, finite-size charge corrections, 42 runs: 2 to 3 s each on 4 vCPUs (AMD EPYC), summing to 96 s.", "Its runs, timed or not, include those on the perfect crystal, and the semilocal search for the defect's structures."]}}